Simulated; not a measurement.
{"formula": "CrNi6Ag", "space_group": "P4/mmm", "property": "electric field gradients and quadrupole couplings", "method": {"name": "r²SCAN", "program": "our DFT code", "known_error": "In our tests on 74 crystals, none a known magnet or with a U, 83 quadrupole couplings lay typically 10% from the measured ones, but small ones can be far off, and in four salts with nearly degenerate d orbitals Fe's Mössbauer splittings were mostly 1.6 to 3 times too large."}, "notes": ["The gradients are for atoms at rest. Vzz is the tensor's principal value of largest size. A coupling is the size of eQVzz/h, for the isotope's tabulated quadrupole moment Q (Stone, IAEA, INDC(NDS)-0833, 2021). A site's number counts its element's sites in the structure's order.", "The remaining notes are on the crystal's structure and ground state.", "r²SCAN puts the magnetic metals Cr, Fe and Co too low in energy beside many of their compounds, so one that has been made can seem unstable, most of all where that element is among its competing phases.", "r²SCAN can give a metal moments that are too large, or that the real one lacks, and can choose the wrong order."], "caution": "Some of these results are doubtful; see the notes after them.", "structure": {"cell": {"a": 3.587, "c": 7.176}, "sites": [["Cr", "1a", 0, 0, 0], ["Ni", "1c", 0.5, 0.5, 0], ["Ni", "1d", 0.5, 0.5, 0.5], ["Ni", "4i", 0, 0.5, 0.2379], ["Ag", "1b", 0, 0, 0.5]], "relaxed_in": "r²SCAN", "starting_structure": "a guess, made by putting other elements into a known structure and scaling its cell"}, "values": {"sites": {"Cr": {"Vzz_1e21_V_per_m2": 1.18, "asymmetry": 0.0, "Vzz_axis": "along c", "isotope": "53Cr", "quadrupole_coupling_size_MHz": 4.27, "highest_NQR_line_MHz": 2.14}, "Ni1": {"Vzz_1e21_V_per_m2": -1.36, "asymmetry": 0.54, "isotope": "61Ni", "quadrupole_coupling_size_MHz": 5.35, "highest_NQR_line_MHz": 2.8}, "Ni2": {"Vzz_1e21_V_per_m2": 3.83, "asymmetry": 0.0, "isotope": "61Ni", "quadrupole_coupling_size_MHz": 15.0, "highest_NQR_line_MHz": 7.51}, "Ni3": {"Vzz_1e21_V_per_m2": -0.85, "asymmetry": 0.08, "isotope": "61Ni", "quadrupole_coupling_size_MHz": 3.35, "highest_NQR_line_MHz": 1.67}, "Ag": {"Vzz_1e21_V_per_m2": 0.75, "asymmetry": 0.0}}}, "ground_state": {"method": "r²SCAN", "program": "our DFT code", "energy_above_hull_meV_per_atom": 146, "magnetic_order": "ferrimagnetic"}, "notes_on_the_results": {"notes": ["By Löwdin's projections, Cr's d orbitals hold 5.16 electrons, and dxy + dx²−y² − (dxz + dyz)/2 − dz² is +0.04, with z along the axis of Vzz. These counts move charge from anions to cations, so they compare only between sites with like neighbours, and to about 0.03 electron. A positive imbalance makes Vzz more positive, but uneven p orbitals, which aren't counted, often outweigh it.", "The gradient at Ni1, Ni2 and Ni3 is less sure than the known error says. In our repeats of gradients over 0.3 × 10²¹ V/m² that passed our other checks, our DFT code's and VASP's sizes differed by over a quarter at 17 of 48 sites of Ni and 12 of 44 of Ir, against 4% of all others.", "At Ni1, Ni2, Ni3 and Ag, a coarser mesh of k-points may change the gradient by up to a quarter, or by 0.04 × 10²¹ V/m² where it is small.", "The gradients are those of the magnetic state, whose order, uneven filling of the orbitals or slight distortion can give a site a gradient or an asymmetry that the structure's symmetry forbids. Where it makes a site's atoms differ, the largest is given. Vzz runs from −0.29 to +1.18 at Cr. An NQR line leaves out the hyperfine field of that order, which would split it.", "The remaining notes are on the crystal's structure and ground state.", "In its magnetic order, a distortion shifts atoms by up to 0.01 Å, which is averaged out in the structure that is given."]}, "run_times": {"this_property": ["Our DFT code, r²SCAN single point with electric field gradients, 2 runs (16 atoms, spin-polarised): 50 s (512 k-points) and 78 s (972 k-points) on 16 vCPUs (AMD EPYC).", "Our DFT code, r²SCAN single point (16 atoms, 512 k-points, spin-polarised): 63 s on 16 vCPUs (AMD EPYC).", "Together these used 51 vCPU-minutes."]}}